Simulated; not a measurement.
{"formula": "Sr2Bi2O5", "space_group": "Pnma", "property": "relaxed structure and ground state", "method": {"name": "AM05", "program": "VASP 6.6.1", "in_general": "The crystal is relaxed with density functional theory in VASP, a plane-wave PAW code, using AM05, a GGA functional, with spin. DFT starts from a learned potential's guess (PET-MAD or PET-OMat) where that lies near the starting structure, and from the starting structure too where the guess goes far. A few collinear magnetic orders are tried wherever a moment survives, and the relaxation keeps the starting symmetry unless such an order lowers it. All this is at 0 K, for perfectly ordered crystals, without zero-point energy, spin–orbit coupling, a Hubbard U or long-range dispersion forces. VASP gives the energies, forces and stresses, and our own optimiser moves the atoms and the cell, with the stress corrected for the finite cutoff.", "caveats": ["Spin–orbit coupling, which is left out, may narrow this gap. In our tests on 266 insulators with bismuth, pooled over methods from PBE and r²SCAN to hybrids and G₀W₀, it took 0.45 eV off the gap in the median, and up to 1.7.", "It has also been described in Cmcm. This is the ordered structure in its subgroup Pnma."]}, "structure": {"cell": {"a": 14.448, "b": 6.168, "c": 7.668}, "sites": [["Sr", "4c", 0.0522, 0.25, 0.1234], ["Sr", "4c", 0.0659, 0.25, 0.6265], ["Bi", "4c", 0.3099, 0.25, 0.3693], ["Bi", "4c", 0.317, 0.25, 0.8832], ["O", "4c", 0.2574, 0.25, 0.6282], ["O", "8d", 0.0856, 0.5087, 0.3675], ["O", "8d", 0.092, 0.5096, 0.882]], "relaxed_in": "AM05", "starting_structure": "a calculated one from the Materials Project", "before_relaxation": {"space_group": "Pnma", "cell": {"a": 14.326, "b": 6.208, "c": 7.675}, "sites": [["Sr", "4c", 0.0527, 0.25, 0.123], ["Sr", "4c", 0.0654, 0.25, 0.6266], ["Bi", "4c", 0.3068, 0.25, 0.3675], ["Bi", "4c", 0.314, 0.25, 0.884], ["O", "4c", 0.2551, 0.25, 0.6278], ["O", "8d", 0.0874, 0.5091, 0.3671], ["O", "8d", 0.0938, 0.5101, 0.882]]}}, "values": {"volume_Å3_per_atom": 18.98, "density_g_per_cm3": 6.54, "band_gap_eV": 2.31, "least_direct_gap_eV": 2.35, "magnetic_order": "none"}, "notes_on_the_results": {"notes": ["Relaxed Sr₂Bi₂O₅: space group Pnma, 36 atoms in the primitive cell, 18.98 Å³ per atom, 6.54 g/cm³", "Neighbours: Sr1 has 6 O (4 at 2.51 and 2 at 2.56 Å) [distorted SrO₆ trigonal prism]. Sr2 has 7 O (4 at 2.56, 2 at 2.65 and 1 at 2.77 Å). Bi1 and Bi2 have 3 O at 2.05 to 2.14 Å [BiO₃ trigonal pyramid]. O1 has 2 Bi at 2.13 and 2.14 Å (135° apart) and 1 Sr at 2.77 Å. O2 and O3 have 1 Bi at 2.05 Å and 3 Sr at 2.51 to 2.65 Å. The shortest Sr–Bi distance is 3.50 Å, Bi–Bi 3.59 Å and Sr–Sr 3.82 Å.", "Elemental O couldn't be calculated in AM05, so there is no formation energy.", "Magnetism: no moments survive from a start with parallel spins.", "Band gap (AM05): 2.31 eV, indirect, from Γ to a point near k = (0, 0.27, 0). At their nearest, the two edges' k-points lie 0.27 Å⁻¹ apart. The least direct gap is 2.35 eV, at a point near k = (0, 0.15, 0). Spin–orbit coupling, which is left out, may narrow this gap. In our tests on 266 insulators with bismuth, pooled over methods from PBE and r²SCAN to hybrids and G₀W₀, it took 0.45 eV off the gap in the median, and up to 1.7. Here k is in the reciprocal axes of the conventional cell."]}, "run_times": {"this_calculation": ["The learned potential PET-MAD, first guess at the structure, which DFT may not use (36 atoms): 17 s on 4 vCPUs (Intel Xeon).", "VASP, AM05 single point, 2 runs (36 atoms): 3.2 min (8 k-points, spin-polarised, light settings) and 5.2 min (36 k-points) on 32 vCPUs (Intel Xeon).", "The learned potential PET-OMat, finite-difference Hessian to precondition DFT's relaxation (36 atoms): 13 s on 4 vCPUs (AMD EPYC).", "VASP, AM05 relaxation (36 atoms, 8 k-points, 4 steps): 10 min on 32 vCPUs (Intel Xeon).", "VASP, AM05 single point with band energies (36 atoms, 18 k-points, bands at 56 k-points): 18 min on 32 vCPUs (AMD EPYC).", "Together these used 19 vCPU-hours."]}}